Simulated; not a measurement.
{"property": "charge levels of a point defect", "host": "4H-SiC", "formula": "SiC", "space_group": "P6_3mc", "defect": "Cl on a site of C", "symbol": "Cl_C", "method": "The defects' values and the gaps are calculated by DFT, and not measured. The main ones are the hybrid HSE06's, with r²SCAN's beside them where those were obtained. The program is the DFT code, a plane-wave PAW code, at 420 eV, with one mean-value k-point in each supercell. In every functional the cell is held at r²SCAN's lattice, and the host's sites and the distances between them are r²SCAN's. At each charge r²SCAN relaxed many starts in the small cell (sites, bonds made or broken, spins and random moves), and the best of those in the main cell. HSE06 then relaxed the best few at the charges that might be stable, with further starts where a carrier might settle on one atom. In the main cell the lowest states' energies add r²SCAN's change from that k-point to a 2×2×2 mesh. Charged cells have Kumagai and Oba's correction (Phys. Rev. B 89, 195205), by our own code, with the static permittivity. Band edges are the perfect crystal's in the same functional, a hybrid's from a coarse mesh plus r²SCAN's change to a fine one, and they aren't shifted to the measured gap. As a check of the size, r²SCAN's lowest structures were relaxed again in the large cell. There is no spin–orbit coupling, dispersion term or vibrational energy. Each run's spin is collinear and fixed. Open shells with no net spin were tried only on dangling bonds in a covalent crystal, or where some moments had turned over by themselves. Holes on separate anions were mostly tried only with parallel spins, so their net spin is undecided.", "known_error": "Against 60 measured levels of pairs, most of them in Si and none a deep one in an oxide, this method's HSE06 missed by 0.09 eV on average and by at most 0.42, so close levels or spins may be in the wrong order, and 14 of the 60 came out metastable or at or beyond a band's edge. Against 18 measured binding energies HSE06 missed by 0.21 eV on average and by at most 0.74, nearly always binding too strongly. Other functionals' values weren't checked against measurements. Levels in wide-gap oxides and nitrides are probably less sure, since they move with the share of exact exchange. The large cell moved about 95% of r²SCAN's levels and bindings by 0.09 eV or less, though it tends to move a layered host's further. Searching 61 defects again, with three times the random moves, found a lower state in HSE06 for 5 of them, by 0.2 to 0.5 eV, and at 7 of 183 stable charges.", "definitions": "Each charge has the lowest sites, shape and spin that were found for it, so a level may join states on unlike sites. Levels are thermodynamic. Stable charges, structures and unlabelled values are HSE06's. A level at or just beyond an edge is of a localised state, and may lie inside the real gap, above all where HSE06's is too narrow. Another functional's values are for the same charges, from its own valence band, and may lie outside its own gap. They're left out where no such state was obtained in it, or its lowest isn't counted. A state isn't counted if a carrier has over 30% of its weight spread on the far half of the atoms, so shallow, hydrogen-like levels are missing, and such a donor or acceptor shows as charged across the gap. Nor is one in which the host breaks down at an extreme charge, by joining its anions with more holes than the parts bring or by further atoms leaving their sites, though most that have a milder charge's shape do count, as do most pairs with v_O at +2. Such states weren't searched in full. A state's energy is its cell's less the perfect cell's, with its electrons exchanged at the valence band's top and no reservoir for its atoms. Its nearest atoms are in Å from its middle. An atom's moment is the spin in its share of the cell, which can be a neighbour's dangling bond's. A small v is a vacancy.", "notes_with_values_in_HSE06_unless_they_name_another_method": ["Some of these results are doubtful; see the notes after them."], "band_gap_eV": {"HSE06": 3.14, "r2SCAN": 2.6}, "stable_charges_in_HSE06": [3, 2, 1, 0, -1], "charge_transition_levels": [{"transition": "(+3/+2)", "above_valence_band_eV": {"HSE06": 1.83, "r2SCAN": 1.32, "r2SCAN_in_the_large_cell": 1.33}, "below_conduction_band_in_HSE06_eV": 1.31}, {"transition": "(+2/+1)", "above_valence_band_eV": {"HSE06": 2.19, "r2SCAN": 1.77, "r2SCAN_in_the_large_cell": 1.77}, "below_conduction_band_in_HSE06_eV": 0.95}, {"transition": "(+1/0)", "above_valence_band_eV": {"HSE06": 2.52, "r2SCAN": 2.04, "r2SCAN_in_the_large_cell": 2.02}, "below_conduction_band_in_HSE06_eV": 0.62}, {"transition": "(0/-1)", "above_valence_band_eV": {"HSE06": 2.81, "r2SCAN": 2.4, "r2SCAN_in_the_large_cell": 2.4}, "below_conduction_band_in_HSE06_eV": 0.33}], "states": [{"method": "HSE06, with r²SCAN's change to the finer mesh in its energy", "charge": 3, "stable_for_fermi_levels_eV": [0.0, 1.83], "net_spin_μB": 0, "structure": "One Cl lies on a 4-fold site of C, with 4 Si at 2.28 to 2.38 Å.", "energy_eV": {"HSE06": -828.833}, "of_which_Kumagai_Oba_correction_eV": 1.693, "nearest_atoms": ["Cl 0.00 0.00 0.00", "Si -1.85 1.06 0.81", "Si 0.00 -2.13 0.81", "Si 1.85 1.07 0.81", "Si 0.00 0.00 -2.38"], "next_state_found": {"method": "HSE06, with r²SCAN's change to the finer mesh in its energy", "higher_by_eV": {"HSE06": 0.04}, "net_spin_μB": 0, "structure": "One Cl lies on a 4-fold site of C, with 4 Si at 2.28 to 2.30 Å."}}, {"method": "HSE06, with r²SCAN's change to the finer mesh in its energy", "charge": 2, "stable_for_fermi_levels_eV": [1.83, 2.19], "net_spin_μB": 1, "structure": "One Cl lies on a 4-fold site of C, with 4 Si at 2.26 to 2.51 Å. Its largest moments, in μB, are 0.33 on Si.", "energy_eV": {"HSE06": -827.007}, "of_which_Kumagai_Oba_correction_eV": 0.835, "nearest_atoms": ["Cl 0.00 0.00 0.00", "Si -1.84 -1.07 0.75", "Si 1.84 -1.07 0.75", "Si 0.00 0.00 -2.26", "Si 0.00 2.37 0.85"], "next_state_found": {"method": "HSE06, with r²SCAN's change to the finer mesh in its energy", "higher_by_eV": {"HSE06": 0.06}, "net_spin_μB": 1, "structure": "One Cl lies on a 4-fold site of C, with 4 Si at 2.28 to 2.35 Å. Its largest moments, in μB, are 0.15 on Si and 0.13 on Si."}}, {"method": "HSE06, with r²SCAN's change to the finer mesh in its energy", "charge": 1, "stable_for_fermi_levels_eV": [2.19, 2.52], "net_spin_μB": 0, "structure": "One Cl lies on a 4-fold site of C, with 4 Si at 2.25 to 2.62 Å. Of the host's other atoms, these have drawn together: Si–Si from 3.08 to 2.47 Å, Si–Si from 3.08 to 2.47 Å and Si–Si from 3.08 to 2.49 Å.", "energy_eV": {"HSE06": -824.817}, "of_which_Kumagai_Oba_correction_eV": 0.27, "nearest_atoms": ["Cl 0.00 0.00 0.00", "Si 0.00 -0.01 -2.25", "Si -1.84 -1.07 0.74", "Si 1.84 -1.08 0.74", "Si 0.00 2.47 0.88"], "next_state_found": {"method": "HSE06, with r²SCAN's change to the finer mesh in its energy", "higher_by_eV": {"HSE06": 0.01}, "net_spin_μB": 2, "structure": "One Cl lies on a 4-fold site of C, with 4 Si at 2.21 to 2.52 Å. Its largest moments, in μB, are 0.33 on Si and 0.32 on Si."}}, {"method": "HSE06, with r²SCAN's change to the finer mesh in its energy", "charge": 0, "stable_for_fermi_levels_eV": [2.52, 2.81], "net_spin_μB": 1, "structure": "One Cl lies on a 4-fold site of C, with 4 Si at 2.20 to 2.62 Å. Of the host's other atoms, these have drawn together: Si–Si from 3.08 to 2.48 Å, Si–Si from 3.08 to 2.48 Å and Si–Si from 3.08 to 2.50 Å. Its largest moments, in μB, are 0.33 on Si.", "energy_eV": {"HSE06": -822.301}, "of_which_Kumagai_Oba_correction_eV": 0, "nearest_atoms": ["Cl 0.00 0.00 0.00", "Si -1.80 -1.04 0.72", "Si 1.80 -1.04 0.73", "Si -0.01 0.01 -2.51", "Si 0.00 2.47 0.88"], "next_state_found": {"method": "HSE06, with r²SCAN's change to the finer mesh in its energy", "higher_by_eV": {"HSE06": 0.05}, "net_spin_μB": 1, "structure": "One Cl lies on a 4-fold site of C, with 4 Si at 2.20 to 2.65 Å. Of the host's other atoms, these have drawn together: Si–Si from 3.08 to 2.48 Å, Si–Si from 3.08 to 2.48 Å and Si–Si from 3.08 to 2.48 Å. Its largest moments, in μB, are 0.31 on Si."}}, {"method": "HSE06, with r²SCAN's change to the finer mesh in its energy", "charge": -1, "stable_for_fermi_levels_eV": [2.81, 3.14], "net_spin_μB": 0, "structure": "One Cl lies on a 4-fold site of C, with 4 Si at 2.18 to 2.65 Å. Of the host's other atoms, these have drawn together: Si–Si from 3.08 to 2.49 Å, Si–Si from 3.08 to 2.48 Å, Si–Si from 3.08 to 2.48 Å, Si–Si from 3.08 to 2.48 Å and Si–Si from 3.08 to 2.50 Å, and 1 more pairs.", "energy_eV": {"HSE06": -819.493}, "of_which_Kumagai_Oba_correction_eV": 0.011, "nearest_atoms": ["Cl 0.00 0.00 0.00", "Si -1.79 -1.03 0.71", "Si -0.01 2.07 0.72", "Si 2.13 -1.23 0.87", "Si 0.00 0.00 -2.65"]}, {"method": "HSE06, with r²SCAN's change to the finer mesh in its energy", "charge": -2, "stable_for_fermi_levels_eV": null, "net_spin_μB": 1, "structure": "One Cl lies on a 4-fold site of C, with 4 Si at 2.13 to 2.63 Å. Of the host's other atoms, these have drawn together: Si–Si from 3.08 to 2.49 Å, Si–Si from 3.08 to 2.49 Å, Si–Si from 3.08 to 2.50 Å, Si–Si from 3.08 to 2.50 Å and Si–Si from 3.08 to 2.50 Å, and 1 more pairs. Its largest moments, in μB, are 0.30 on Si.", "energy_eV": {"HSE06": -816.141}, "of_which_Kumagai_Oba_correction_eV": 0.311}, {"method": "HSE06, with r²SCAN's change to the finer mesh in its energy", "charge": -3, "stable_for_fermi_levels_eV": null, "net_spin_μB": 0, "structure": "One Cl lies on a 4-fold site of C, with 4 Si at 2.10 to 2.62 Å. Of the host's other atoms, these have drawn together: Si–Si from 3.08 to 2.48 Å, Si–Si from 3.08 to 2.49 Å, Si–Si from 3.08 to 2.47 Å, Si–Si from 3.08 to 2.50 Å and Si–Si from 3.08 to 2.49 Å, and 4 more pairs.", "energy_eV": {"HSE06": -812.647}, "of_which_Kumagai_Oba_correction_eV": 0.884}], "search": {"charges_tried": [-3, -2, -1, 0, 1, 2, 3, 4, 5], "r2SCAN_relaxations_in_the_small_cell": 504, "r2SCAN_relaxations_in_the_main_cell": 38, "HSE06_relaxations": 25}, "host_crystal": {"lattice": "relaxed in r²SCAN", "primitive_cell_Å": ["3.0775 0.0000 0.0000", "-1.5388 2.6652 0.0000", "0.0000 0.0000 10.0765"], "atoms_Å": ["Si 0.0000 0.0000 10.0762", "Si 0.0000 0.0000 5.0380", "Si 0.0000 1.7768 2.5194", "Si 1.5388 0.8884 7.5577", "C 0.0000 0.0000 1.8885", "C 0.0000 0.0000 6.9268", "C 0.0000 1.7768 4.4143", "C 1.5388 0.8884 9.4526"], "static_permittivity_in_r2SCAN_xx_yy_zz": [9.7, 9.7, 10.4], "supercells": {"small": {"atoms": 96, "nearest_image_Å": 10.7}, "main": {"atoms": 160, "nearest_image_Å": 12.3, "matrix": [[0, 4, 0], [2, -1, -1], [-5, -2, 0]], "k_point": [0.188, 0.145, 0.25]}, "large": {"atoms": 320, "nearest_image_Å": 15.9}}}, "notes_on_the_results": {"notes_with_values_in_HSE06_unless_they_name_another_method": ["Cl_C(+1) has another spin within 0.1 eV, so its spin is undecided."]}, "run_times": ["search of many r²SCAN relaxations, four at a time, in the small cell, 9 runs (96 atoms): 464 to 1,176 s each on 16 vCPUs (AMD EPYC).", "r²SCAN relaxation, in the main cell, 39 runs: 27 to 349 s each on 8 vCPUs (AMD EPYC).", "HSE06 band edges, in the primitive cell (8 atoms): 8 s on 32 vCPUs (AMD EPYC).", "r²SCAN band edges, in the primitive cell, 2 runs (8 atoms): 6 to 10 s each on 32 vCPUs (AMD EPYC).", "HSE06 relaxation, in the main cell, 26 runs: 5 to 14 s each on one H100.", "r²SCAN single point, in the main cell on 2×2×2 k-points, 28 runs: 28 to 89 s each on 16 vCPUs (AMD EPYC).", "r²SCAN single point, in the main cell, 14 runs: 20 to 50 s each on 8 vCPUs (AMD EPYC).", "r²SCAN relaxation, in the large cell: 31 s on 32 vCPUs (AMD EPYC).", "r²SCAN relaxation, in the large cell, 7 runs: 4 to 7 s each on one H100."]}